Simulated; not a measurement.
{"series": "The cleavage of fcc crystals on (2 1 0)", "what_changes": "the crystal", "about": "These values are gathered from the members' own records, and the series may have further members that aren't given here. A pair of members is compared in the methods that have both. The methods disagree on it if two put it in opposite orders, each by more than any stated margin, and it's otherwise too close to tell if one is within that margin. Signs are counted likewise. A percentage is null where the mean size is within the margin. Agreement between methods doesn't show that they're right.", "quantities": [{"quantity": "the lowest relaxed work of separation, in J/m²", "methods_and_checks": ["The work of separation is the energy to part the crystal at a cut, per unit area, and so is the sum of the two new faces' energies. The rigid one moves the two sides apart with no atom relaxed, and the traction is its slope with the opening. r²SCAN relaxed a member in VASP 6.6.1 (a patched build), and any other functional is a single point on its structures, strained to its own lattice but for HSE06 and r²SCAN+rVV10. The main method missed its check against published measurements, most of them taken from abstracts or at second hand: Griffith's toughness was off by 64% (1.3 MPa√m) at the median of 12 measured planes of metallic crystals, and too low in 9, as plastic flow adds to the real one, and the order was right in 60% of the pairs whose measurements differ by over 30%. The plane of lowest toughness was one that is seen to cleave most readily in 36 of 47 crystals."], "members": [{"member": "Al", "r2SCAN": 2.37, "PBEsol": 2.41, "RPBE": 1.898, "r2SCAN+rVV10": 2.68}, {"member": "Cu", "r2SCAN": 3.81, "PBEsol": 4.0, "RPBE": 2.74, "r2SCAN+rVV10": 4.41}, {"member": "Rh", "note": "From either of two starts, a single point for PBEsol's value kept under half the moments of the state that it repeats, so it may be another magnetic state's. From either of two starts, a single point for RPBE's value kept under half the moments of the state that it repeats, so it may be another magnetic state's. r²SCAN gave the host's atoms at the faces moments of up to 0.96 μB, though the crystal isn't a magnet. It tends to overstate metals' magnetism.", "r2SCAN": 5.62, "PBEsol": 6.1, "RPBE": 4.58, "r2SCAN+rVV10": 6.43}, {"member": "Ir", "r2SCAN": 6.51, "PBEsol": 6.94, "RPBE": 5.46, "r2SCAN+rVV10": 7.43}], "agreement": {"margin": 0.03, "all methods": {"on_each_member's_sign": {"agree": 4, "disagree": 0}, "on_each_pair's_order": {"agree": 6, "disagree": 0}}, "PBEsol against r2SCAN": {"on_each_member's_sign": {"agree": 4, "disagree": 0}, "on_each_pair's_order": {"agree": 6, "disagree": 0}, "mean_difference": 0.285, "mean_absolute_difference_as_percent_of_the_mean_size": 6.2, "mean_absolute_difference_in_changes_between_members_as_percent_of_their_mean_size": 11.0}, "RPBE against r2SCAN": {"on_each_member's_sign": {"agree": 4, "disagree": 0}, "on_each_pair's_order": {"agree": 6, "disagree": 0}, "mean_difference": -0.908, "mean_absolute_difference_as_percent_of_the_mean_size": 19.8, "mean_absolute_difference_in_changes_between_members_as_percent_of_their_mean_size": 12.7}, "r2SCAN+rVV10 against r2SCAN": {"on_each_member's_sign": {"agree": 4, "disagree": 0}, "on_each_pair's_order": {"agree": 6, "disagree": 0}, "mean_difference": 0.66, "mean_absolute_difference_as_percent_of_the_mean_size": 14.4, "mean_absolute_difference_in_changes_between_members_as_percent_of_their_mean_size": 14.3}}}, {"quantity": "the rigid work of separation, in J/m²", "methods_and_checks": ["The work of separation is the energy to part the crystal at a cut, per unit area, and so is the sum of the two new faces' energies. The rigid one moves the two sides apart with no atom relaxed, and the traction is its slope with the opening. r²SCAN relaxed a member in VASP 6.6.1 (a patched build), and any other functional is a single point on its structures, strained to its own lattice but for HSE06 and r²SCAN+rVV10. The main method missed its check against published measurements, most of them taken from abstracts or at second hand: Griffith's toughness was off by 64% (1.3 MPa√m) at the median of 12 measured planes of metallic crystals, and too low in 9, as plastic flow adds to the real one, and the order was right in 60% of the pairs whose measurements differ by over 30%. The plane of lowest toughness was one that is seen to cleave most readily in 36 of 47 crystals."], "members": [{"member": "Al", "r2SCAN": 2.44, "PBEsol": 2.47, "RPBE": 1.958, "r2SCAN+rVV10": 2.75}, {"member": "Cu", "r2SCAN": 3.94, "PBEsol": 4.13, "RPBE": 2.84, "r2SCAN+rVV10": 4.55}, {"member": "Rh", "note": "From either of two starts, a single point for PBEsol's value kept under half the moments of the state that it repeats, so it may be another magnetic state's. From either of two starts, a single point for RPBE's value kept under half the moments of the state that it repeats, so it may be another magnetic state's. r²SCAN gave the host's atoms at the faces moments of up to 0.96 μB, though the crystal isn't a magnet. It tends to overstate metals' magnetism.", "r2SCAN": 5.8, "PBEsol": 6.33, "RPBE": 4.76, "r2SCAN+rVV10": 6.63}, {"member": "Ir", "r2SCAN": 7.15, "PBEsol": 7.55, "RPBE": 6.0, "r2SCAN+rVV10": 8.07}], "agreement": {"margin": 0.03, "all methods": {"on_each_member's_sign": {"agree": 4, "disagree": 0}, "on_each_pair's_order": {"agree": 6, "disagree": 0}}, "PBEsol against r2SCAN": {"on_each_member's_sign": {"agree": 4, "disagree": 0}, "on_each_pair's_order": {"agree": 6, "disagree": 0}, "mean_difference": 0.287, "mean_absolute_difference_as_percent_of_the_mean_size": 5.9, "mean_absolute_difference_in_changes_between_members_as_percent_of_their_mean_size": 10.7}, "RPBE against r2SCAN": {"on_each_member's_sign": {"agree": 4, "disagree": 0}, "on_each_pair's_order": {"agree": 6, "disagree": 0}, "mean_difference": -0.943, "mean_absolute_difference_as_percent_of_the_mean_size": 19.5, "mean_absolute_difference_in_changes_between_members_as_percent_of_their_mean_size": 12.9}, "r2SCAN+rVV10 against r2SCAN": {"on_each_member's_sign": {"agree": 4, "disagree": 0}, "on_each_pair's_order": {"agree": 6, "disagree": 0}, "mean_difference": 0.667, "mean_absolute_difference_as_percent_of_the_mean_size": 13.8, "mean_absolute_difference_in_changes_between_members_as_percent_of_their_mean_size": 12.8}}}, {"quantity": "the peak of the rigid traction, in GPa", "methods_and_checks": ["The work of separation is the energy to part the crystal at a cut, per unit area, and so is the sum of the two new faces' energies. The rigid one moves the two sides apart with no atom relaxed, and the traction is its slope with the opening. r²SCAN relaxed a member in VASP 6.6.1 (a patched build), and any other functional is a single point on its structures, strained to its own lattice but for HSE06 and r²SCAN+rVV10. The main method missed its check against published measurements, most of them taken from abstracts or at second hand: Griffith's toughness was off by 64% (1.3 MPa√m) at the median of 12 measured planes of metallic crystals, and too low in 9, as plastic flow adds to the real one, and the order was right in 60% of the pairs whose measurements differ by over 30%. The plane of lowest toughness was one that is seen to cleave most readily in 36 of 47 crystals."], "members": [{"member": "Al", "r2SCAN": 14.6, "PBEsol": 12.6, "RPBE": 11.2, "r2SCAN+rVV10": 15.0}, {"member": "Cu", "r2SCAN": 22.9, "PBEsol": 24.2, "RPBE": 17.7, "r2SCAN+rVV10": 24.6}, {"member": "Rh", "note": "From either of two starts, a single point for PBEsol's value kept under half the moments of the state that it repeats, so it may be another magnetic state's. From either of two starts, a single point for RPBE's value kept under half the moments of the state that it repeats, so it may be another magnetic state's. r²SCAN gave the host's atoms at the faces moments of up to 0.96 μB, though the crystal isn't a magnet. It tends to overstate metals' magnetism.", "r2SCAN": 33.4, "PBEsol": 36.5, "RPBE": 28.7, "r2SCAN+rVV10": 35.8}, {"member": "Ir", "r2SCAN": 41.4, "PBEsol": 43.7, "RPBE": 36.5, "r2SCAN+rVV10": 44.0}], "agreement": {"margin": 0.3, "all methods": {"on_each_member's_sign": {"agree": 4, "disagree": 0}, "on_each_pair's_order": {"agree": 6, "disagree": 0}}, "PBEsol against r2SCAN": {"on_each_member's_sign": {"agree": 4, "disagree": 0}, "on_each_pair's_order": {"agree": 6, "disagree": 0}, "mean_difference": 1.18, "mean_absolute_difference_as_percent_of_the_mean_size": 7.7, "mean_absolute_difference_in_changes_between_members_as_percent_of_their_mean_size": 17.9}, "RPBE against r2SCAN": {"on_each_member's_sign": {"agree": 4, "disagree": 0}, "on_each_pair's_order": {"agree": 6, "disagree": 0}, "mean_difference": -4.55, "mean_absolute_difference_as_percent_of_the_mean_size": 16.2, "mean_absolute_difference_in_changes_between_members_as_percent_of_their_mean_size": 6.2}, "r2SCAN+rVV10 against r2SCAN": {"on_each_member's_sign": {"agree": 4, "disagree": 0}, "on_each_pair's_order": {"agree": 6, "disagree": 0}, "mean_difference": 1.78, "mean_absolute_difference_as_percent_of_the_mean_size": 6.3, "mean_absolute_difference_in_changes_between_members_as_percent_of_their_mean_size": 8.0}}}, {"quantity": "Griffith's toughness at its least, in MPa√m", "methods_and_checks": ["The work of separation is the energy to part the crystal at a cut, per unit area, and so is the sum of the two new faces' energies. The rigid one moves the two sides apart with no atom relaxed, and the traction is its slope with the opening. r²SCAN relaxed a member in VASP 6.6.1 (a patched build), and any other functional is a single point on its structures, strained to its own lattice but for HSE06 and r²SCAN+rVV10. The main method missed its check against published measurements, most of them taken from abstracts or at second hand: Griffith's toughness was off by 64% (1.3 MPa√m) at the median of 12 measured planes of metallic crystals, and too low in 9, as plastic flow adds to the real one, and the order was right in 60% of the pairs whose measurements differ by over 30%. The plane of lowest toughness was one that is seen to cleave most readily in 36 of 47 crystals."], "members": [{"member": "Al", "r2SCAN": 0.54}, {"member": "Cu", "r2SCAN": 0.77}, {"member": "Rh", "note": "From either of two starts, a single point for PBEsol's value kept under half the moments of the state that it repeats, so it may be another magnetic state's. From either of two starts, a single point for RPBE's value kept under half the moments of the state that it repeats, so it may be another magnetic state's. r²SCAN gave the host's atoms at the faces moments of up to 0.96 μB, though the crystal isn't a magnet. It tends to overstate metals' magnetism.", "r2SCAN": 1.54}, {"member": "Ir", "r2SCAN": 1.98}]}]}